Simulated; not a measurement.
{"formula": "Zn3Si4O10(OH)2", "space_group": "P-1", "property": "relaxed structure and formation energy", "method": {"name": "r²SCAN+rVV10", "program": "dft", "known_error": "On layered crystals in our tests, it missed measured formation enthalpies by 0.08 eV per atom and volumes by 1.9% on average. Its competing phases and elements may have used any of our builds. Put on one zero, their energies agreed within 0.13 meV per atom in nine of ten, but about one magnetic run in fifty ended in another state."}, "notes": ["A learned potential took the relaxation's first steps, and DFT finished it. No distortion of lower symmetry was looked for, except any that an order of spins or orbitals brings, so the crystal may be unstable against one.", "The hull is built from a list of measured and predicted phases of these elements, in the same method. Most of those were relaxed by a learned potential and then loosely by DFT, which in a few left the potential's cell as it was.", "A label such as Zn1 counts that element's sites, in the structure's order.", "Our list of phases has no other structure of this formula, so none was compared.", "The gap in r²SCAN+rVV10 is typically 20 to 30% too narrow, by our tests."], "structure": {"cell": {"a": 5.294, "b": 5.295, "c": 9.39, "alpha": 79.89, "beta": 84.07, "gamma": 60.17}, "sites": [["Zn", "1a", 0, 0, 0], ["Zn", "2i", 0.333, 0.3341, -0.0002], ["H", "2i", 0.3394, 0.0644, 0.7805], ["Si", "2i", 0.0117, 0.753, 0.7035], ["Si", "2i", 0.3216, 0.5799, 0.2965], ["O", "2i", 0.0048, 0.701, 0.8792], ["O", "2i", 0.1266, 0.8967, 0.3538], ["O", "2i", 0.1782, 0.3706, 0.356], ["O", "2i", 0.3281, 0.6306, 0.1208], ["O", "2i", 0.3375, 0.0334, 0.8847], ["O", "2i", 0.3472, 0.5773, 0.6459]], "relaxed_in": "r²SCAN+rVV10", "before_relaxation": {"source": "a guess, made by putting other elements into another crystal's structure, and relaxing or resizing it with learned potentials", "space_group": "P-1", "cell": {"a": 5.32, "b": 5.32, "c": 9.74, "alpha": 80.04, "beta": 84.07, "gamma": 60.09}, "sites": [["Zn", "1a", 0, 0, 0], ["Zn", "2i", 0.3325, 0.3349, 0.0002], ["H", "2i", 0.3408, 0.0628, 0.7892], ["Si", "2i", 0.0139, 0.7494, 0.7134], ["Si", "2i", 0.3197, 0.5838, 0.2867], ["O", "2i", 0.0065, 0.6996, 0.8827], ["O", "2i", 0.1435, 0.9006, 0.3428], ["O", "2i", 0.1572, 0.3938, 0.3433], ["O", "2i", 0.3278, 0.6327, 0.1172], ["O", "2i", 0.3379, 0.0322, 0.8894], ["O", "2i", 0.3495, 0.5922, 0.6568]]}}, "values": {"formation_energy_eV_per_atom": -2.392, "energy_above_hull_meV_per_atom": 0, "cohesive_energy_eV_per_atom": 5.4, "band_gap_eV": 4.38, "gap_is_direct": true, "least_direct_gap_eV": 4.38, "density_g_per_cm3": 3.71, "volume_Å3_per_atom": 10.7, "magnetic_order": "none", "dimensions_of_bonding": 2, "is_polar": false, "nearest_neighbours_Å": {"H–O": 0.96, "Si–O": 1.62, "Zn–O": 2.06}, "neighbours": {"Zn1 and Zn2": "6 O at 2.06 to 2.09 Å [ZnO₆ octahedron, angles 84 to 95°]", "H": "1 O at 0.96 Å, facing 1 O at 2.79 Å (O–H···O 117°, beyond van der Waals contact)", "Si1 and Si2": "4 O at 1.62 to 1.63 Å [SiO₄ tetrahedron]", "O1 and O4": "1 Si at 1.62 Å and 3 Zn at 2.08 to 2.09 Å", "O2, O3 and O6": "2 Si at 1.63 Å (139 to 141° apart)", "O5": "1 H at 0.96 Å and 3 Zn (2 at 2.06 and 1 at 2.07 Å)"}, "shortest_distances_of_other_pairs_Å": {"Zn–Zn": 3.05, "Si–Si": 3.05, "Zn–Si": 3.26}, "lowest_mixture_of_other_formulas": [{"formula": "Zn2SiO4", "space_group": "R-3", "share_of_atoms": 0.5, "formation_energy_eV_per_atom": -2.289, "structure_is_from": "the Materials Project"}, {"formula": "SiO2", "space_group": "P3_221", "share_of_atoms": 0.357, "formation_energy_eV_per_atom": -3.055, "structure_is_from": "the Materials Project"}, {"formula": "H2O", "space_group": "R-3", "share_of_atoms": 0.143, "formation_energy_eV_per_atom": -1.067, "structure_is_from": "the Materials Project"}], "energy_above_that_mixture_meV_per_atom": -4}, "notes_on_the_results": {"notes": ["Through its 6 O, each Zn shares edges with 6 Zn, and corners with 4 Si. Through its 4 O, each Si shares corners with 3 Zn and 3 Si (Si–O–Si 139 to 141°).", "The strongest bonds, judged by their lengths, form layers, and the shortest contact between those is O–O at 2.97 Å.", "The formation energy is relative to hcp Zn, H₂ molecules, diamond Si and O₂ molecules.", "No moments survive from a start with parallel spins.", "The band gap is direct, at Γ. The valence bands are as high at the zone-boundary point k = (0, 0, 0.5), to within 0.01 eV. Here k is in the reciprocal axes of the conventional cell."]}, "run_times": {"relaxation_and_ground_state": ["The learned potential PET-MAD, first guess at the structure, which DFT may not use (21 atoms): 11 s on 4 vCPUs (Intel Xeon).", "r²SCAN+rVV10 single point (21 atoms, 60 k-points, spin-polarised): 15 s on 16 vCPUs (Intel Xeon).", "r²SCAN+rVV10 relaxation, 2 runs (21 atoms): 24 s (196 k-points, 2 steps) and 28 s (60 k-points, 8 steps) on 16 vCPUs (Intel Xeon).", "r²SCAN+rVV10 single point with band energies, 2 runs (21 atoms, 60 k-points): 7 s (bands at 14 k-points) and 13 s (bands at 169 k-points) on 16 vCPUs (Intel Xeon).", "Together these used 24 vCPU-minutes."]}}